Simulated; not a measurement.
{"formula": "Al5P3Se3", "space_group": "Pmm2", "property": "band gap under pressure", "method": {"name": "r²SCAN, from cells of slightly less and more volume with the shape and atoms relaxed, at 0 K", "program": "dft", "known_error": "In our tests of r²SCAN on nine mostly stiff crystals without moments, the gap's dE/d ln V was on average 1.0 eV from the measured one and its dE/dP 7 meV per GPa, though a soft crystal's error per GPa can be many times that."}, "notes": ["The remaining notes are on the crystal's structure and ground state.", "The gap in r²SCAN is typically 20 to 30% too narrow, by our tests."], "structure": {"cell": {"a": 3.866, "b": 11.598, "c": 5.53}, "sites": [["Al", "1a", 0, 0, 0], ["Al", "2g", 0, 0.3379, 0.0051], ["Al", "2h", 0.5, 0.1642, 0.4965], ["P", "1c", 0.5, 0, 0.7499], ["P", "2g", 0, 0.1679, 0.2482], ["Se", "1b", 0, 0.5, 0.2512], ["Se", "2h", 0.5, 0.3387, 0.7344]], "relaxed_in": "r²SCAN", "starting_structure": "a calculated one, made by putting other elements into a structure from the Materials Project or the Crystallography Open Database and relaxing it with the learned potential PET-OMat"}, "values": {"gap_slope_with_pressure_meV_per_GPa": -25.7, "gap_slope_with_log_volume_eV": 1.55, "least_direct_gap_slope_with_log_volume_eV": 2.2, "hydrostatic_bulk_modulus_GPa": 60.5}, "ground_state": {"method": "r²SCAN", "program": "dft", "energy_above_hull_meV_per_atom": 5, "band_gap_eV": 1.24, "magnetic_order": "none"}, "notes_on_the_results": {"notes": ["With 2% less and more volume (steps of 0.02 in ln V), and the shape and atoms relaxed, the pressure changes by +1.27 and −1.16 GPa, which is a bulk modulus of 60.5 GPa. Each 1% of volume changes a by 0.30%, b by 0.34% and c by 0.36%.", "The r²SCAN gap changes by −32 meV when squeezed and by +30 meV when stretched, so dE/d ln V is 1.55 eV and dE/dP is −25.7 meV per GPa.", "The least direct gap changes by −45 meV when squeezed and by +42 meV when stretched, so its dE/d ln V is 2.20 eV and its dE/dP is −36.3 meV per GPa."]}, "run_times": {"this_property": ["r²SCAN relaxation in a fixed cell, 6 runs (11 atoms, 160 k-points): from 10 s (1 step) to 19 s (5 steps) on 16 vCPUs (AMD EPYC), summing to 91 s.", "r²SCAN single point with band energies, 3 runs (11 atoms, bands at 36 k-points): from 15 s (40 k-points) to 16 s (32 k-points) on 4 vCPUs (AMD EPYC), summing to 46 s.", "Together these used 27 vCPU-minutes."]}}